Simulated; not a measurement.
{"title": "Al in place of Si, by its depth in Si(111)-2×2 with adatoms", "sort": "surface segregation", "process": "epitaxy on Si from the vapour, or its doping, pretreatment or contamination", "equation": "Al (deep) + Si (shallow) → Al (shallow) + Si (deep)", "surface": "Si(111)-2×2 with adatoms: one adatom over a second-layer atom (the T4 site) and one rest atom in each 2×2 unit, as a model of the clean face's larger reconstruction. It is clean.", "series": [{"series": "surface segregation, as the dopant changes (crystal: Si; face: (111)-2×2 with adatoms; cover: none)", "what_changes": "the dopant", "here": "Al"}, {"series": "surface segregation, as the face changes (dopant: Al; crystal: Si; cover: none)", "what_changes": "the face", "here": "(111)-2×2 with adatoms"}, {"series": "surface segregation, as the crystal changes (dopant: Al; face: (111)-2×2 with adatoms; cover: none)", "what_changes": "the crystal", "here": "Si"}], "method": {"slab": "The slab has 10 atomic layers, and was built at the bulk's r²SCAN+rVV10 lattice constants. Its lowest two layers are held, as is the underside's ending of H. The top's reconstruction and cover were chosen, and weren't tested against others. The dopant was relaxed from the lattice's sites. No other form, such as an interstitial, was searched for. For this record DFT relaxed all but the 36 held atoms of the slab's 135 (AlSi₁₂₂H₁₂), in a periodic cell of 13.31 by 13.31 Å at 60° (1.54 nm²) that is 27.5 Å high.", "dft": "Plane-wave PAW DFT in our DFT code, with a cutoff of 510 eV (around which the plane waves fade out), a 2×2 mesh of k-points shifted from Γ by 0.5 and 0.5 of a step, Gaussian smearing of 0.02 eV and a dipole correction. Structures were converged on r²SCAN+rVV10's own forces, to 0.03 eV/Å unless a doubt says otherwise, by our optimiser, in which a learned potential only chooses the next point. Each energy is then a single point with a search for lower electronic states, magnetic ones included. The values in HSE06-D3(BJ), rev-vdW-DF2 and RPBE are such single points on r²SCAN+rVV10's structures, and not those methods' own minima or saddles. RPBE has no dispersion term, so can put a state that dispersion binds, as it does a large adsorbed molecule, far too high.", "search": "Each slab was relaxed by DFT from the built lattice, with no search for rebuilt forms, so a lower form may exist.", "warnings": "The optimiser's points go through the program's interface for dynamics, which can warn of a trajectory's energy whenever the search jumps to an unrelated structure. A real change of electronic state at a given structure shows against its single point, and is then listed as a doubt."}, "known_errors": ["This sort of step missed our check against measurements. Against 6 measured segregation enthalpies on Si(001) and Ge(001), r²SCAN+rVV10 was off by 0.29 eV on average (53% of their mean size), and too low in 4. On the same structures the error was 0.30 eV (53%) in HSE06-D3(BJ), 0.26 eV (47%) in rev-vdW-DF2, 0.28 eV (51%) in RPBE. Of 9 differences over 0.3 eV between those cases, r²SCAN+rVV10 had the right sign in 8, and was off by 0.39 eV (72%) on average. The references are all one laboratory's, from growth that may not have reached equilibrium, and no compound was checked.", "On our structures, mostly of non-metals, VASP's single points repeated 133 of r²SCAN+rVV10's barriers to 0.008 eV on average (1% of their mean size), and 159 reaction energies to 0.012 eV (1%). A finer k-mesh moved such values by under 0.01 eV on average (under 1%), and by 0.17 eV at most.", "Segregation energies can depend more on the k-mesh than that average, where the dopant gives a carrier. A dopant can also give its carrier to the surface's own states, and its energy then needn't have levelled off by the deep reference's layer.", "Energies are electronic ones, extrapolated to no smearing, with no zero-point, thermal or entropy terms and no spin–orbit coupling. They hold for this slab and coverage, and the slab's size wasn't varied for this case."], "doubts": ["Some of these results are doubtful; see the notes after them."], "values": [{"quantity": "segregation energy to an adatom's place", "definition": "The neutral slab's energy with the Al atom there, less that with it in the sixth atomic layer, so it's negative where the shallower site is favoured. There is one Al atom to 154 Å² of the face, so neither state is the dilute bulk's. Where a layer has several such sites, the lowest counts.", "eV": {"r²SCAN+rVV10": -1.24, "HSE06-D3(BJ)": -1.33, "rev-vdW-DF2": -1.13, "RPBE": -1.12}, "agreement": "The slab's 3 methods with dispersion agree on the sign, and span 0.20 eV, or 16% of r²SCAN+rVV10's value. RPBE, without dispersion, has the same sign as r²SCAN+rVV10."}, {"quantity": "segregation energy to the top atomic layer (a site that bears an adatom)", "definition": "As for the value before, at this site.", "eV": {"r²SCAN+rVV10": -0.84, "HSE06-D3(BJ)": -0.94, "rev-vdW-DF2": -0.7, "RPBE": -0.71}, "agreement": "The slab's 3 methods with dispersion agree on the sign, and span 0.24 eV, or 29% of r²SCAN+rVV10's value. RPBE, without dispersion, has the same sign as r²SCAN+rVV10."}, {"quantity": "segregation energy to the top atomic layer (a threefold site)", "definition": "As for the value before, at this site.", "eV": {"r²SCAN+rVV10": -0.55, "HSE06-D3(BJ)": -0.67, "rev-vdW-DF2": -0.53, "RPBE": -0.53}, "agreement": "The slab's 3 methods with dispersion agree on the sign, and span 0.14 eV, or 25% of r²SCAN+rVV10's value. RPBE, without dispersion, has the same sign as r²SCAN+rVV10."}, {"quantity": "segregation energy to the second atomic layer", "definition": "As for the value before, at this site.", "eV": {"r²SCAN+rVV10": -0.53, "HSE06-D3(BJ)": -0.58, "rev-vdW-DF2": -0.45, "RPBE": -0.46}, "agreement": "The slab's 3 methods with dispersion agree on the sign, and span 0.13 eV, or 25% of r²SCAN+rVV10's value. RPBE, without dispersion, has the same sign as r²SCAN+rVV10."}, {"quantity": "segregation energy to the third atomic layer", "definition": "As for the value before, at this site.", "eV": {"r²SCAN+rVV10": -0.34, "HSE06-D3(BJ)": -0.37, "rev-vdW-DF2": -0.31, "RPBE": -0.31}, "agreement": "The slab's 3 methods with dispersion agree on the sign, and span 0.06 eV, or 18% of r²SCAN+rVV10's value. RPBE, without dispersion, has the same sign as r²SCAN+rVV10."}], "notes": ["HSE06-D3(BJ)'s values are less sure, since the program warned of the state “Al in the top atomic layer (a threefold site)” (dispersion reference change)."], "states": {"about": "All of these are r²SCAN+rVV10's, unless a key names another method. An atom's number is its place in the cell, and a bonded neighbour is any atom within about 1.3 times the sum of the covalent radii, which at a saddle can be a mere contact. Bader's charges are left out where their basins were doubtful, and on a slab with covalent bonds between like atoms, where their signs can mislead. Löwdin's are on another scale, and are too positive by the electrons that their orbitals miss, as their mean shows. Atoms' moments are Hirshfeld's. A slab's gap and edges are those of the whole thin slab at its k-points, surface states and underside included, so they aren't the material's own. Those points omit Γ, so they can overstate even the slab's gap, and serve only to compare states. The dipole is the whole cell's, and is positive where its positive end is on top.", "each": [{"state": "Al in an adatom's place", "formula": "AlSi₁₂₂H₁₂", "forms_relaxed_by_dft": 1, "bonded_neighbours_Å": {"Al134": "Si16 2.53, Si4 2.53, Si2 2.54, Si6 2.54"}, "loewdin_charges_e": {"Al134": 0.22, "mean of all atoms": 0.04}, "moments_muB": {"cell": 1.0, "Si3": 0.59}, "gap_eV": {"r²SCAN+rVV10": 0.66, "HSE06-D3(BJ)": 0.97}, "band_edges_from_the_vacuum_eV": {"r²SCAN+rVV10": {"highest_filled": -4.89, "lowest_empty": -4.23}, "HSE06-D3(BJ)": {"highest_filled": -5.0, "lowest_empty": -4.04}}, "dipole_e_Å": -0.07, "positions_Å": "Si2 8.96 0.08 20.84; Si4 12.12 1.92 20.82; Si6 8.96 3.77 20.84; Si16 9.99 1.93 19.70; Al134 10.01 1.92 22.23"}, {"state": "Al in the top atomic layer (a site that bears an adatom)", "formula": "AlSi₁₂₂H₁₂", "forms_relaxed_by_dft": 1, "bonded_neighbours_Å": {"Al6": "Si20 2.45, Si17 2.46, Si134 2.51, Si16 2.61"}, "loewdin_charges_e": {"Al6": 0.19, "mean of all atoms": 0.04}, "moments_muB": {"cell": 1.0, "Si3": 0.58}, "gap_eV": {"r²SCAN+rVV10": 0.68, "HSE06-D3(BJ)": 0.99}, "band_edges_from_the_vacuum_eV": {"r²SCAN+rVV10": {"highest_filled": -4.98, "lowest_empty": -4.3}, "HSE06-D3(BJ)": {"highest_filled": -5.1, "lowest_empty": -4.11}}, "dipole_e_Å": -0.15, "positions_Å": "Al6 8.98 3.76 20.78; Si16 10.12 1.71 19.65; Si17 6.60 3.84 20.16; Si20 10.17 5.82 20.20; Si134 10.03 1.86 22.06"}, {"state": "Al in the top atomic layer (a threefold site)", "formula": "AlSi₁₂₂H₁₂", "forms_relaxed_by_dft": 1, "bonded_neighbours_Å": {"Al3": "Si17 2.37, Si14 2.37, Si15 2.37"}, "loewdin_charges_e": {"Al3": 0.33, "mean of all atoms": 0.04}, "moments_muB": {"cell": 1.0, "Si134": 0.34}, "gap_eV": {"r²SCAN+rVV10": 0.22, "HSE06-D3(BJ)": 0.49}, "band_edges_from_the_vacuum_eV": {"r²SCAN+rVV10": {"highest_filled": -4.52, "lowest_empty": -4.29}, "HSE06-D3(BJ)": {"highest_filled": -4.6, "lowest_empty": -4.11}}, "dipole_e_Å": -0.14, "positions_Å": "Al3 5.56 1.92 20.52; Si14 6.75 -0.10 20.18; Si15 3.21 1.92 20.17; Si17 6.74 3.94 20.18"}, {"state": "Al in the second atomic layer", "formula": "AlSi₁₂₂H₁₂", "forms_relaxed_by_dft": 2, "bonded_neighbours_Å": {"Al17": "Si3 2.39, Si7 2.45, Si6 2.45, Si29 2.52"}, "loewdin_charges_e": {"Al17": 0.04, "mean of all atoms": 0.04}, "moments_muB": {"cell": 1.0, "Si3": 0.58}, "gap_eV": {"r²SCAN+rVV10": 0.79, "HSE06-D3(BJ)": 1.09}, "band_edges_from_the_vacuum_eV": {"r²SCAN+rVV10": {"highest_filled": -5.02, "lowest_empty": -4.23}, "HSE06-D3(BJ)": {"highest_filled": -5.12, "lowest_empty": -4.02}}, "dipole_e_Å": -0.13, "positions_Å": "Si3 5.50 1.85 20.95; Si6 9.05 3.75 20.82; Si7 5.37 5.87 20.82; Al17 6.65 3.84 20.32; Si29 6.66 3.85 17.80"}, {"state": "Al in the third atomic layer", "formula": "AlSi₁₂₂H₁₂", "forms_relaxed_by_dft": 2, "bonded_neighbours_Å": {"Al29": "Si43 2.42, Si40 2.43, Si41 2.43, Si17 2.50"}, "loewdin_charges_e": {"Al29": 0.07, "mean of all atoms": 0.04}, "moments_muB": {"cell": 1.0, "Si3": 0.53}, "gap_eV": {"r²SCAN+rVV10": 0.64, "HSE06-D3(BJ)": 0.92}, "band_edges_from_the_vacuum_eV": {"r²SCAN+rVV10": {"highest_filled": -4.91, "lowest_empty": -4.27}, "HSE06-D3(BJ)": {"highest_filled": -5.0, "lowest_empty": -4.07}}, "dipole_e_Å": -0.03, "positions_Å": "Si17 6.66 3.85 20.36; Al29 6.67 3.86 17.85; Si40 7.72 1.89 16.89; Si41 4.43 3.79 16.88; Si43 7.80 5.82 16.98"}, {"state": "Al in the sixth atomic layer", "formula": "AlSi₁₂₂H₁₂", "forms_relaxed_by_dft": 2, "bonded_neighbours_Å": {"Al66": "Si55 2.42, Si52 2.42, Si54 2.42, Si78 2.42"}, "loewdin_charges_e": {"Al66": 0.03, "mean of all atoms": 0.04}, "moments_muB": {"cell": 1.0, "Si11": 0.57}, "gap_eV": {"r²SCAN+rVV10": 0.46, "HSE06-D3(BJ)": 0.74}, "band_edges_from_the_vacuum_eV": {"r²SCAN+rVV10": {"highest_filled": -4.73, "lowest_empty": -4.27}, "HSE06-D3(BJ)": {"highest_filled": -4.81, "lowest_empty": -4.07}}, "dipole_e_Å": 0.21, "positions_Å": "Si52 7.71 1.87 14.56; Si54 11.17 3.87 14.56; Si55 7.74 5.81 14.63; Al66 8.87 3.85 13.81; Si78 8.88 3.84 11.39"}]}, "notes_on_the_results": {"doubts": ["In the deep reference an unpaired carrier is trapped on Si11, 9.7 Å from the dopant. So that is no neutral dopant in the bulk, and each value depends on the reference's depth, through the two charges' attraction."]}, "run_times": ["r²SCAN+rVV10 relaxation in our DFT code, with the learned potential PET-MAD choosing the steps, 9 runs (135 atoms): 857 to 2,342 s each on 16 vCPUs (AMD EPYC, Intel Xeon).", "r²SCAN+rVV10 single point in our DFT code, with a search for lower electronic states, 9 runs (135 atoms): 150 to 680 s each on 16 vCPUs (AMD EPYC, Intel Xeon).", "rev-vdW-DF2 single point in our DFT code, with a search for lower electronic states, 6 runs (135 atoms): 117 to 249 s each on 16 vCPUs (AMD EPYC, Intel Xeon).", "RPBE single point in our DFT code, with a search for lower electronic states, 6 runs (135 atoms): 85 to 550 s each on 16 vCPUs (AMD EPYC, Intel Xeon).", "HSE06-D3(BJ) single point in our DFT code, with a search for lower electronic states, 6 runs (135 atoms): 19 to 28 s each on one H100."]}